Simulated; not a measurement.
{"formula": "Cs3US4", "space_group": "Cmmm", "property": "electric field gradients and quadrupole couplings", "method": {"name": "r²SCAN+rVV10", "program": "dft", "known_error": "In our tests on 74 crystals, none a known magnet or with a U, 83 quadrupole couplings lay typically 10% from the measured ones, but small ones can be far off, and in four salts with nearly degenerate d orbitals Fe's Mössbauer splittings were mostly 1.6 to 3 times too large."}, "notes": ["The gradients are for atoms at rest. Vzz is the tensor's principal value of largest size. A coupling is the size of eQVzz/h, for the isotope's tabulated quadrupole moment Q (Stone, IAEA, INDC(NDS)-0833, 2021). A site's number counts its element's sites in the structure's order.", "Spin–orbit coupling is left out, which can move the gradients at and beside U. In our tests it moved some heavy elements' by next to nothing, and Bi's in Bi₂Se₃ by over half.", "The gradients are those of the magnetic state, whose order, uneven filling of the orbitals or slight distortion can give a site a gradient or an asymmetry that the structure's symmetry forbids. Where it makes a site's atoms differ, the largest is given. An NQR line leaves out the hyperfine field of that order, which would split it.", "The remaining notes are on the crystal's structure and ground state.", "A partly filled 5f shell has several states in r²SCAN, and a calculation can end in one that is up to 0.1 eV per atom above the lowest, with another gap and another ranking of the magnetic orders.", "The ground state's moments on uranium are the spins alone, without the orbital moments that spin–orbit coupling brings. The real moments on uranium, and their order, may be quite different, or they may vanish.", "r²SCAN puts the filled 5f levels of uranium too high and the empty ones too low, so the real gap may be much wider than r²SCAN's.", "With spin–orbit coupling a gap in r²SCAN+rVV10 is usually too narrow, so it needn't be nearer the real one than the gap without.", "r²SCAN+rVV10 can choose the wrong magnetic order, or give one to a crystal that really has none."], "caution": "Some of these results are doubtful; see the notes after them.", "values": {"sites": {"Cs1": {"Vzz_1e21_V_per_m2": -12.6, "asymmetry": 0.23, "isotope": "133Cs", "quadrupole_coupling_size_MHz": 1.05, "highest_NQR_line_MHz": 0.223}, "Cs2": {"Vzz_1e21_V_per_m2": -16.9, "asymmetry": 0.61, "isotope": "133Cs", "quadrupole_coupling_size_MHz": 1.4, "highest_NQR_line_MHz": 0.289}, "U": {"Vzz_1e21_V_per_m2": null}, "S1": {"Vzz_1e21_V_per_m2": -4.38, "asymmetry": 0.08, "Vzz_axis": "along b", "isotope": "33S", "quadrupole_coupling_size_MHz": 7.36, "highest_NQR_line_MHz": 3.68}, "S2": {"Vzz_1e21_V_per_m2": 1.77, "asymmetry": 0.98, "isotope": "33S", "quadrupole_coupling_size_MHz": 2.97, "highest_NQR_line_MHz": 1.71}}}, "structure": {"cell": {"a": 9.532, "b": 13.69, "c": 4.248}, "sites": [["Cs", "2a", 0, 0, 0], ["Cs", "4f", 0.25, 0.25, 0.5], ["U", "2b", 0.5, 0, 0], ["S", "4h", 0.3133, 0, 0.5], ["S", "4i", 0, 0.3173, 0]], "relaxed_in": "r²SCAN+rVV10", "starting_structure": "a calculated one from the Alexandria database"}, "ground_state": {"method": "r²SCAN+rVV10", "program": "dft", "energy_above_hull_meV_per_atom": 53, "magnetic_order": "antiferromagnetic"}, "notes_on_the_results": {"notes": ["In 10²¹ V/m², Vzz comes out as −34.6 (asymmetry 0.93) at U. That isn't given as a value, since the f shell may be partly filled, and this calculation can't be relied on for which of its orbitals are filled.", "By Löwdin's projections, S1's p orbital along the axis of Vzz holds 1.60 electrons, and the two across it 1.50 each on average; S2's p orbital along the axis of Vzz holds 1.45 electrons, and the two across it 1.53 each on average. These counts move charge from anions to cations, so they compare only between sites with like neighbours, and to about 0.03 electron. In our tests an imbalance of under 0.2 electron followed the gradient poorly.", "Where the asymmetry is near 1, Vzz's sign and axis say little.", "The remaining notes are on the crystal's structure and ground state.", "The crystal lies 53 meV per atom above another structure of this formula, one built by analogy with a form of K₃US₄, in space group P2/c."]}, "run_times": {"this_property": ["r²SCAN+rVV10 single point with electric field gradients (16 atoms, 72 k-points, spin-polarised): 22 s on 16 vCPUs (AMD EPYC).", "r²SCAN+rVV10 single point (16 atoms, 72 k-points, spin-polarised): 27 s on 16 vCPUs (AMD EPYC).", "Together these used 13 vCPU-minutes."]}}